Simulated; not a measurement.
{"formula": "Sr2Pd4Zn3Ge", "space_group": "P-4m2", "property": "plasma frequency and Fermi velocity", "method": {"name": "r²SCAN", "program": "The DFT code and BoltzTraP2 26.3.1", "known_error": "In our tests on 28 metals, its plasma frequencies missed the measured ones by 13% in the median and were mostly too high, most of all in the magnets Fe and FeSn, at 1.7 and 2.6 times the measured."}, "notes": ["BoltzTraP2 interpolated the bands from 660 irreducible k-points. The sums over the Fermi surface are at 300 K, without spin–orbit coupling. The plasma frequency is Drude's, unscreened. All electrons are taken to have one mean free path λ, which isn't calculated. Correlations that make electrons heavier are left out."], "values": {"plasma_frequency_eV": 4.13, "rms_fermi_velocity_1e5_m_per_s": 5.04, "resistivity_times_mean_free_path_1e-16_ohm_m2": 16.4, "lowest_plasma_frequency_eV": 2.75, "highest_plasma_frequency_eV": 4.67, "resistivity_times_mean_free_path_along_best_axis_1e-16_ohm_m2": 12.9, "resistivity_times_mean_free_path_along_worst_axis_1e-16_ohm_m2": 35.6}, "structure": {"cell": {"a": 4.422, "c": 10.072}, "sites": [["Sr", "2g", 0, 0.5, 0.246], ["Pd", "1a", 0, 0, 0], ["Pd", "1b", 0.5, 0.5, 0], ["Pd", "2g", 0, 0.5, 0.6195], ["Zn", "1c", 0.5, 0.5, 0.5], ["Zn", "2g", 0, 0.5, 0.8722], ["Ge", "1d", 0, 0, 0.5]], "relaxed_in": "r²SCAN", "starting_structure": "a calculated one from the Alexandria database"}, "ground_state": {"method": "r²SCAN", "program": "dft", "energy_above_hull_meV_per_atom": 72, "magnetic_order": "none"}, "notes_on_the_results": {"notes": ["The plasma frequency is 4.67 eV in the ab plane and 2.75 along c, with a root mean square of 4.13. On their own k-mesh, these sums have 0.51 states per eV and atom at the Fermi level.", "The resistivity times λ is 12.9 × 10⁻¹⁶ Ω m² in the ab plane and 35.6 along c, with a harmonic mean of 16.4."]}, "run_times": {"this_property": ["r²SCAN single point with band energies (10 atoms, 256 k-points, bands at 50 k-points): 30 s on 4 vCPUs (Intel Xeon).", "r²SCAN single point with band energies, 6 runs (10 atoms, 256 k-points): from 10 s (bands at 115 k-points) to 37 s (bands at 660 k-points) on 16 vCPUs (AMD EPYC), summing to 2.1 min.", "BoltzTraP2, band interpolation and Boltzmann transport, 4 runs (10 atoms, 9 bands): from 7 s (50 irreducible k-points) to 8 s (660 irreducible k-points) on 4 vCPUs (AMD EPYC), summing to 29 s.", "Together these used 38 vCPU-minutes."]}}